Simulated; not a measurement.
{"material": "amorphous SiO₂/largely crystalline HfO₂ with an oxide layer of 50% In and 50% Sc", "family": "dipole layers between amorphous silica and largely crystalline hafnia", "design": {"dopant": "In", "codopant": "Sc", "share": 50}, "added_cations_1e14_per_cm2": {"In": 3.63, "Sc": 3.63}, "method": "Learned potentials made this structure. NEP89 quenched the two films, and PET-MAD relaxed them, and then, with every mass set to 25 u, melted the middle of the stack at 5000 K, held it at 3200 K for 4.5 ps, cooled it to 1400 K in 9 ps and then to 100 K, and relaxed it. r²SCAN at 500 eV (PAW, Γ point, dipole correction) then relaxed it for up to 12 steps, towards 0.12 eV/Å. Atoms tagged 0 stayed where the potentials put them, and those tagged 2 moved as one body. The undoped stacks' and crystalline oxides' values were calculated beforehand in the DFT code, with the same PAW files. A threshold shift is the vacuum step of a blank, which is the same stack with a layer of HfO₂, less this stack's.", "check_against_measurements": "This method missed its check: for six elements, differences between mean shifts were 0.32 V off, where 0.25 was allowed and predicting no change gives 0.44. That supports a large change's direction, and not its size. The other quantities are unchecked. No measured shift was compared for In. Measured with Sc alone, in other stacks: −0.05 V for a whole film of its oxide, with fixed charge taken out (Adachi et al., ECS Transactions 11(4), 157, 2007).", "limits": "There is no silicon channel, gate metal or fixed charge, and the layer was put at the interface by hand. The potentials have no explicit long-range electrostatics. PET-MAD's energies favour large dipoles more than r²SCAN's do, so it probably exaggerates differences between layers. The slab's free faces can set its gap. The melt's height is fixed by an assumed volume for each oxide, which the added thickness mostly repeats.", "note": "This is one small glass. Its step scatters from glass to glass by 0.6 to 1.2 V, depending on the layer, so only the mean of many is a prediction. A state's shares are as the DFT code divides it among the atoms, and another division would give other shares.", "zero_of_the_shifts": "The blank only adds HfO₂ to HfO₂, which should shift nothing, yet its vacuum step lies 0.26 ± 0.05 V from that of the stack with no layer, for an unknown cause. So the zero of these shifts is unsure by about that much, and those from the blank were mostly more negative than the measured ones. This layer's mean shift is negative from the blank and positive from the stack with no layer, so the calculation doesn't show which way it moves a threshold.", "threshold_shift_of_all_cells_V": {"mean": -0.08, "standard_error": 0.066, "cells": 127, "mean_from_the_stack_with_no_layer": 0.192}, "r2SCAN": {"vacuum_step_hafnia_less_silica_eV": -1.473, "slab_gap_eV": 3.211, "highest_filled_state_shares": {"Si": 0.01, "O": 0.92, "Hf": 0.01, "In": 0.01, "Sc": 0.05}, "lowest_empty_state_shares": {"Si": 0.03, "O": 0.53, "Hf": 0.04, "In": 0.36, "Sc": 0.04}, "threshold_shift_V": -0.619, "largest_force_left_eV_per_angstrom": 0.119, "dopants": {"In": {"effective_coordination_number": 3.98, "oxygen_bond_angstrom": 2.081, "share_of_its_oxygens_on_Si": 0.5, "share_of_its_oxygens_on_Hf": 0.43}, "Sc": {"effective_coordination_number": 4.35, "oxygen_bond_angstrom": 2.052, "share_of_its_oxygens_on_Si": 0.41, "share_of_its_oxygens_on_Hf": 0.47}}, "Si_O_Si_bridges": 42, "oxygens_on_one_Si": 12, "O_O_bonds": 0}, "structure_from_the_learned_potentials": {"cell_angstrom": [10.5, 10.5, 29.0], "elements": "Si O Si Si Si O O O O Si O O Si O O O O O Si O O Si O O Si Si O Si O Si O O O O Si O O Si O Si O O O Si Si O Si Si Si O Si O O O Si O O O O O O O O Si O O O O O Si O O O Hf Hf Hf Hf Hf Hf O Hf O Hf O O O O O Hf Hf O O O O Hf O O O Hf O O O O O Hf O O O O Hf Hf Hf Hf O O O O O O O O Hf O Hf O O O Hf O O O O Hf O O O O Hf O Hf O O Hf O O O O O O O O In Sc O O Sc Sc In O O Sc In In O", "tags": "11110110001110111110001100100110001001000111100100111100011001000011011112122121111121212221122221111212121121221211221111211221112211222222122211111111111111111111", "positions_angstrom": [[9.194, 8.464, 11.905], [9.356, 10.07, 11.974], [6.314, 7.524, 11.863], [2.698, 7.933, 9.454], [8.864, 7.868, 6.432], [10.068, 2.058, 11.933], [3.218, 7.304, 14.639], [5.533, 2.681, 6.769], [7.373, 4.471, 6.129], [2.384, 2.802, 8.985], [5.442, 1.348, 13.658], [9.362, 4.035, 10.444], [5.125, 4.737, 11.837], [10.433, 10.126, 8.66], [3.464, 9.415, 9.558], [8.747, 1.171, 9.869], [9.176, 8.025, 10.342], [3.209, 1.634, 9.745], [7.94, 7.424, 9.475], [9.747, 3.645, 5.481], [7.304, 3.575, 8.574], [9.928, 2.061, 5.861], [6.119, 5.929, 12.32], [10.248, 7.695, 12.839], [4.35, 5.27, 8.889], [6.373, 3.944, 7.28], [2.146, 7.585, 10.934], [0.784, 9.171, 7.648], [3.167, 4.187, 8.77], [2.34, 3.981, 13.212], [1.058, 4.188, 12.203], [6.188, 0.344, 5.751], [8.029, 0.079, 7.596], [1.421, 7.861, 8.334], [0.159, 3.339, 11.137], [2.064, 2.247, 7.522], [4.922, 0.519, 8.103], [5.856, 1.616, 12.086], [10.311, 8.581, 6.511], [8.949, 4.845, 6.262], [3.718, 6.763, 8.969], [3.405, 9.958, 14.561], [7.712, 8.048, 12.564], [8.545, 4.494, 9.133], [4.222, 0.38, 9.586], [1.906, 10.106, 6.965], [2.13, 1.106, 6.388], [8.899, 1.03, 11.477], [5.07, 1.144, 6.603], [5.334, 5.141, 7.621], [6.385, 1.706, 15.034], [5.014, 8.288, 12.363], [5.194, 0.67, 10.911], [7.848, 5.84, 9.627], [7.746, 10.481, 5.99], [3.649, 1.097, 5.805], [9.071, 6.394, 5.757], [5.081, 4.988, 10.264], [5.569, 3.213, 11.962], [9.815, 1.931, 7.49], [0.899, 1.515, 5.39], [7.279, 0.4, 15.291], [9.45, 4.824, 7.819], [9.256, 0.728, 8.429], [8.181, 7.773, 7.917], [7.981, 8.925, 5.551], [3.604, 5.001, 12.554], [7.455, 1.398, 12.07], [8.751, 1.072, 5.273], [3.424, 8.694, 15.539], [6.565, 7.852, 10.257], [1.066, 2.993, 9.861], [9.372, 8.985, 15.57], [7.012, 9.128, 23.298], [5.322, 7.515, 18.326], [8.762, 6.544, 22.199], [5.26, 1.292, 22.196], [3.552, 4.814, 19.451], [5.26, 6.542, 22.2], [7.084, 6.19, 18.033], [6.978, 4.848, 19.564], [2.07, 8.811, 16.489], [8.711, 2.265, 18.373], [3.538, 0.792, 18.178], [1.759, 10.423, 23.667], [5.294, 4.93, 15.418], [0.015, 5.136, 21.72], [1.775, 6.22, 19.895], [0.011, 9.131, 23.298], [1.76, 6.542, 22.203], [0.008, 10.385, 21.714], [1.66, 1.035, 19.978], [1.753, 3.697, 19.64], [3.509, 10.38, 21.712], [0.011, 3.879, 23.3], [7.012, 2.405, 21.908], [1.758, 2.729, 23.724], [5.316, 6.245, 20.053], [8.714, 7.494, 18.511], [10.318, 0.836, 17.977], [8.697, 6.263, 20.109], [8.762, 7.98, 23.726], [7.11, 3.552, 17.836], [5.26, 10.421, 23.669], [7.003, 10.172, 19.608], [0.012, 7.661, 21.908], [8.787, 3.717, 19.779], [4.156, 5.876, 17.839], [8.759, 10.422, 23.673], [3.484, 9.953, 19.672], [8.762, 1.293, 22.198], [3.511, 9.128, 23.297], [10.46, 10.1, 19.65], [1.761, 7.982, 23.727], [5.299, 1.019, 20.031], [3.457, 8.232, 18.563], [7.013, 10.378, 21.713], [3.51, 7.655, 21.911], [1.628, 9.019, 19.868], [8.769, 1.065, 20.05], [2.014, 4.566, 14.703], [5.205, 2.147, 18.221], [0.01, 2.413, 21.906], [1.82, 2.09, 18.205], [1.821, 6.079, 16.831], [7.012, 7.655, 21.909], [8.758, 5.171, 23.67], [1.597, 7.518, 18.234], [0.007, 3.401, 17.769], [10.398, 8.664, 18.06], [5.261, 2.729, 23.723], [3.507, 5.128, 21.717], [0.052, 4.801, 19.603], [5.258, 3.68, 19.654], [7.008, 5.129, 21.715], [3.51, 2.406, 21.909], [5.259, 5.17, 23.672], [3.509, 3.877, 23.3], [8.762, 2.73, 23.726], [1.758, 1.294, 22.195], [3.44, 3.329, 17.847], [5.261, 7.98, 23.723], [7.011, 3.877, 23.298], [1.761, 5.172, 23.679], [7.044, 1.038, 18.111], [7.28, 3.026, 15.047], [5.099, 1.803, 16.1], [5.371, 8.99, 19.794], [8.71, 8.981, 19.92], [4.852, 8.462, 16.351], [1.707, 1.366, 16.162], [3.218, 7.381, 12.594], [3.571, 5.546, 15.834], [7.112, 8.746, 17.929], [9.359, 5.26, 15.339], [3.392, 1.376, 14.897], [7.125, 4.869, 15.91], [0.409, 10.144, 16.227], [2.857, 2.487, 13.344], [7.351, 7.033, 15.355], [0.454, 4.786, 16.26], [9.246, 7.154, 14.527], [7.024, 8.998, 15.767], [10.2, 6.082, 18.072]]}, "structure_after_r2SCAN": {"cell_angstrom": [10.5, 10.5, 29.0], "elements": "Si O Si Si Si O O O O Si O O Si O O O O O Si O O Si O O Si Si O Si O Si O O O O Si O O Si O Si O O O Si Si O Si Si Si O Si O O O Si O O O O O O O O Si O O O O O Si O O O Hf Hf Hf Hf Hf Hf O Hf O Hf O O O O O Hf Hf O O O O Hf O O O Hf O O O O O Hf O O O O Hf Hf Hf Hf O O O O O O O O Hf O Hf O O O Hf O O O O Hf O O O O Hf O Hf O O Hf O O O O O O O O In Sc O O Sc Sc In O O Sc In In O", "tags": "11110110001110111110001100100110001001000111100100111100011001000011011112122121111121212221122221111212121121221211221111211221112211222222122211111111111111111111", "positions_angstrom": [[9.212, 8.44, 11.874], [9.386, 10.043, 11.972], [6.316, 7.455, 11.84], [2.691, 7.932, 9.426], [8.864, 7.868, 6.432], [10.083, 2.026, 11.934], [3.042, 7.102, 14.518], [5.533, 2.681, 6.769], [7.373, 4.471, 6.129], [2.384, 2.802, 8.985], [5.316, 1.204, 13.492], [9.323, 3.979, 10.429], [5.139, 4.677, 11.816], [10.433, 10.126, 8.66], [3.441, 9.415, 9.536], [8.754, 1.16, 9.873], [9.162, 8.052, 10.305], [3.215, 1.638, 9.746], [7.932, 7.419, 9.464], [9.747, 3.645, 5.481], [7.304, 3.575, 8.574], [9.928, 2.061, 5.861], [6.159, 5.857, 12.29], [10.251, 7.61, 12.766], [4.35, 5.27, 8.889], [6.373, 3.944, 7.28], [2.103, 7.582, 10.885], [0.784, 9.171, 7.648], [3.167, 4.187, 8.77], [2.322, 3.871, 13.054], [1.045, 4.195, 12.086], [6.188, 0.344, 5.751], [8.029, 0.079, 7.596], [1.421, 7.861, 8.334], [0.131, 3.298, 11.087], [2.064, 2.247, 7.522], [4.922, 0.519, 8.103], [5.864, 1.556, 11.995], [10.311, 8.581, 6.511], [8.949, 4.845, 6.262], [3.718, 6.763, 8.969], [3.188, 9.744, 14.327], [7.72, 8.002, 12.529], [8.54, 4.491, 9.125], [4.205, 0.368, 9.556], [1.906, 10.106, 6.965], [2.13, 1.106, 6.388], [8.91, 0.999, 11.477], [5.07, 1.144, 6.603], [5.334, 5.141, 7.621], [6.224, 1.51, 14.884], [5.016, 8.192, 12.378], [5.24, 0.621, 10.815], [7.868, 5.838, 9.642], [7.746, 10.481, 5.99], [3.649, 1.097, 5.805], [9.071, 6.394, 5.757], [5.093, 4.976, 10.249], [5.611, 3.157, 11.902], [9.815, 1.931, 7.49], [0.899, 1.515, 5.39], [7.078, 0.182, 15.127], [9.45, 4.824, 7.819], [9.256, 0.728, 8.429], [8.181, 7.773, 7.917], [7.981, 8.925, 5.551], [3.594, 4.903, 12.48], [7.461, 1.335, 12.071], [8.751, 1.072, 5.273], [3.219, 8.521, 15.366], [6.549, 7.827, 10.242], [1.029, 2.943, 9.812], [9.176, 8.795, 15.309], [6.777, 8.894, 23.012], [5.127, 7.308, 18.07], [8.527, 6.31, 21.914], [5.025, 1.058, 21.911], [3.327, 4.606, 19.172], [5.025, 6.308, 21.915], [6.879, 5.968, 17.763], [6.747, 4.631, 19.297], [1.855, 8.636, 16.289], [8.482, 2.062, 18.091], [3.308, 0.564, 17.911], [1.524, 10.189, 23.382], [5.166, 4.728, 15.102], [-0.22, 4.902, 21.434], [1.532, 5.999, 19.645], [-0.224, 8.897, 23.013], [1.525, 6.308, 21.918], [-0.227, 10.151, 21.429], [1.41, 0.818, 19.695], [1.533, 3.478, 19.366], [3.274, 10.146, 21.427], [-0.224, 3.645, 23.015], [6.777, 2.172, 21.623], [1.524, 2.495, 23.439], [5.101, 6.031, 19.791], [8.497, 7.278, 18.237], [10.096, 0.633, 17.684], [8.48, 6.037, 19.824], [8.527, 7.746, 23.44], [6.86, 3.348, 17.6], [5.025, 10.187, 23.384], [6.785, 9.95, 19.33], [-0.223, 7.427, 21.623], [8.566, 3.496, 19.496], [4.063, 5.617, 17.577], [8.524, 10.188, 23.388], [3.265, 9.712, 19.397], [8.527, 1.059, 21.913], [3.276, 8.895, 23.012], [10.226, 9.887, 19.364], [1.526, 7.748, 23.442], [5.058, 0.784, 19.76], [3.241, 7.95, 18.336], [6.778, 10.145, 21.428], [3.275, 7.421, 21.626], [1.398, 8.806, 19.59], [8.548, 0.846, 19.759], [1.929, 4.33, 14.566], [4.975, 1.937, 17.992], [-0.224, 2.179, 21.62], [1.606, 1.875, 17.938], [1.694, 5.816, 16.686], [6.777, 7.421, 21.624], [8.523, 4.937, 23.385], [1.359, 7.312, 17.989], [-0.204, 3.194, 17.502], [10.16, 8.457, 17.792], [5.026, 2.495, 23.437], [3.272, 4.894, 21.432], [-0.168, 4.585, 19.322], [5.017, 3.463, 19.415], [6.774, 4.895, 21.429], [3.275, 2.172, 21.624], [5.024, 4.936, 23.387], [3.275, 3.643, 23.015], [8.528, 2.496, 23.441], [1.523, 1.06, 21.909], [3.221, 3.121, 17.579], [5.026, 7.746, 23.438], [6.776, 3.643, 23.013], [1.526, 4.938, 23.394], [6.812, 0.838, 17.857], [7.17, 2.789, 14.922], [4.893, 1.612, 15.886], [5.152, 8.776, 19.528], [8.484, 8.758, 19.657], [4.652, 8.309, 16.155], [1.515, 1.176, 15.876], [3.174, 7.36, 12.517], [3.452, 5.31, 15.648], [6.906, 8.54, 17.669], [9.212, 5.036, 15.075], [3.218, 1.19, 14.644], [6.959, 4.671, 15.711], [0.196, 9.972, 15.939], [2.79, 2.355, 13.086], [7.204, 6.811, 15.159], [0.301, 4.575, 16.026], [9.097, 6.942, 14.327], [6.843, 8.768, 15.498], [9.982, 5.868, 17.781]]}, "run_times": ["melt and quench of 2 cells with the learned potential PET-MAD, 64 runs (164 atoms): 2,557 to 7,213 s each on 4 vCPUs (AMD EPYC, Intel Xeon).", "r²SCAN relaxation, 128 runs (164 atoms): 101 to 719 s each on 16 vCPUs (AMD EPYC, Intel Xeon).", "HSE06 single point, 4 runs (164 atoms): 594 to 761 s each on 16 vCPUs (AMD EPYC, Intel Xeon)."]}